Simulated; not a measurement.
{"formula": "Cu2O3", "space_group": "Fdd2", "property": "point defect", "of": {"defect": "C on O's site", "site": ["O", "16b", 0.018, 0.3318, 0.1223]}, "method": {"name": "r²SCAN supercell at one k-point, searched from several starting structures in PBEsol, corrected for its size, and set against HSE06's band edges", "program": "VASP 6.6.1, with our DFT code for the band edges and the permittivity, and pydefect 0.10.1 for the correction", "known_error": "Twenty-four acceptors' levels were 0.26 eV from measured ones on average, and mostly too deep; formation energies were 0.5 eV off for Schottky and Frenkel pairs, nearly all in halides, and a like calculation of neutral oxygen vacancies was 0.8 eV off."}, "caution": "Some of these results are doubtful; see the notes after them.", "values": {"stable_charges": null, "transition_levels": null, "formation_energy_with_fermi_level_at_valence_band_top_eV": null, "formation_energy_with_fermi_level_in_mid_gap_eV": null}, "structure": {"cell": {"a": 9.577, "b": 11.875, "c": 3.446}, "sites": [["Cu", "16b", 0.1165, 0.2031, 0], ["O", "8a", 0, 0, 0.0763], ["O", "16b", 0.018, 0.3318, 0.1223]], "relaxed_in": "r²SCAN", "starting_structure": "a calculated one from the Alexandria database"}, "ground_state": {"method": "r²SCAN", "program": "our DFT code", "energy_above_hull_meV_per_atom": 73, "magnetic_order": "none"}, "notes_on_the_results": {"notes": ["Charges from 0 to −2 were calculated, in a supercell of 80 atoms whose images lie 9.6 Å apart. There, at one mean-value k-point, away from Γ, VASP relaxed ten defect structures with PBEsol, and then, with r²SCAN, the best at each charge that the defect held. A relaxation stops, often at its first step in the second functional, once it is predicted to gain under 4 meV more in the first or 8 meV in the second, and that gain is counted. One that runs out of steps may have up to 50 meV left. The size correction (after Kumagai and Oba) uses a static permittivity of 11.3 to 17.8 by axis, from our DFT code's perturbation theory with r²SCAN. That functional gives this crystal a direct gap of only 0.42 eV, so the permittivity is a rough one, from a coarse k-mesh that avoids the points of high symmetry. Of two sites it is on the one that is lowest at a charge of −2, by 2.20 eV in PBEsol. Its other charges were started only there, and on another site its levels may differ.", "The band edges are HSE06's, by our DFT code, 1.5 eV apart. Aligned by the mean electrostatic potential, HSE06's valence-band top lies 0.88 eV below r²SCAN's, and its conduction-band bottom 0.31 eV above r²SCAN's, whose gap is 0.36 eV with the supercell's settings. Unless it is said below, a deep level stays put while those edges move, so its depth changes by that edge's shift.", "The defect's levels aren't settled, since at every charge that was calculated some of the charge was in a band, and not on the defect.", "These further numbers aren't settled. A state at a charge of 0 isn't counted, since some of the charge is in a band. r²SCAN has only that state, and so no level. The formation energy in mid-gap is then 7.46 eV, under the conditions of growth that favour the defect most.", "The remaining notes are on the crystal's structure and ground state.", "In r²SCAN, a gap as narrow as this crystal's is often half the real one, or less."]}, "run_times": {"this_property": ["Our DFT code, r²SCAN single point (10 atoms, 160 k-points): 12 s on 4 vCPUs (Intel Xeon).", "Our DFT code, HSE06 single point with band energies (10 atoms, 192 k-points, bands at 3 k-points): 3.2 min on 16 vCPUs (Intel Xeon).", "Our DFT code, r²SCAN single point with band energies (10 atoms, 192 k-points, bands at 4 k-points): 13 s on 4 vCPUs (Intel Xeon).", "Our DFT code, r²SCAN DFPT permittivity and Born charges with their ground state (10 atoms, 81 k-points): 12 min on 4 vCPUs (Intel Xeon).", "Our DFT code, r²SCAN DFPT Γ-point phonons with their ground state (10 atoms, 81 k-points): 15 min on 16 vCPUs (AMD EPYC).", "pydefect, finite-size charge corrections, 7 runs: 2 s each on 4 vCPUs, summing to 14 s.", "Its runs, timed or not, include those on the perfect crystal, and any on an element, but not those behind its hull of competing phases."]}}